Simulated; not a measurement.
{"formula": "BaAl2O(BO3)2", "space_group": "R32", "property": "point defect", "of": {"defect": "Be on B's site"}, "method": {"name": "HSE06 supercell at one k-point, with the atoms held where r²SCAN left them after a search in PBEsol, and corrected for its size", "program": "VASP 6.6.1, with our DFT code for the band gap and the permittivities, and pydefect 0.10.1 for the correction", "known_error": "Only two deep acceptors' levels were checked, which were 0.06 and 0.13 eV deeper than measured; it binds localised holes less deeply than our study in r²SCAN, by up to 2 eV in the widest gaps."}, "notes": ["Charges from +1 to −1 were calculated, in a supercell of 48 atoms whose images lie 10.0 Å apart. There, at one mean-value k-point, away from Γ, VASP relaxed ten defect structures with PBEsol, and then, with r²SCAN, the best at each charge that the defect held. A relaxation stops, often at its first step in the second functional, once it is predicted to gain under 4 meV more in the first or 8 meV in the second, and that gain is counted. One that runs out of steps may have up to 50 meV left. The size correction (after Kumagai and Oba) uses a static permittivity of 4.9 to 6.2 by axis.", "Only the nearest neighbours are listed, so longer bonds may be left out.", "The remaining notes are on the crystal's structure and ground state.", "The gap in r²SCAN is typically 20 to 30% too narrow, by our tests."], "caution": "Some of these results are doubtful; see the notes after them.", "values": {"host_band_gap_eV": 6.39, "stable_charges": [0, -1], "further_charges_may_be_stable": true, "transition_levels": [{"charges": "0/-1", "above_valence_band_eV": 1.12, "below_conduction_band_eV": 5.27}]}, "structure": {"cell": {"a": 5.022, "c": 24.519}, "sites": [["Ba", "3a", 0, 0, 0], ["Al", "6c", 0, 0, 0.4315], ["B", "6c", 0, 0, 0.2632], ["O", "3b", 0, 0, 0.5], ["O", "18f", 0.0269, 0.5748, 0.9328]], "relaxed_in": "r²SCAN", "starting_structure": "a calculated one from the Materials Project"}, "ground_state": {"method": "r²SCAN", "program": "our DFT code", "energy_above_hull_meV_per_atom": 18, "magnetic_order": "none"}, "notes_on_the_results": {"notes": ["VASP then ran HSE06 on two of the defect's structures and on the perfect cell, with the atoms held. Those are the states that were stable in r²SCAN or might become so, and the hybrid hasn't tested any other charge. The valence-band top is the perfect cell's highest level, moved by r²SCAN's step from its k-point to the true top, and the gap of 6.4 eV is HSE06's by our DFT code.", "As the Fermi level rises through the gap, the defect's charge goes from 0 to −1. (0/−1) lies 1.12 eV above the valence-band top and 5.27 eV below the conduction-band bottom. No positive state was found to be stable in the gap (but no starting structure put a second hole into the first one's distortion).", "Counting from the valence-band top, the study from r²SCAN's energies, in the same gap, has (0/−1) at 2.19 eV. That study's energy at a charge of 0 isn't plain r²SCAN's, whose self-interaction tends to spread a carrier. The trapped hole's energy is taken from its orbital, as calculated in the same structure without that carrier.", "At a charge of −1, it has 3 O at 1.51 Å, where B had 3 O at 1.37 Å. At a charge of 0, with one unpaired electron and 66% of the atoms' spin on one O, it has 3 O at 1.48 to 1.53 Å, where B had 3 O at 1.37 Å.", "With self-interaction taken out, the study in r²SCAN traps a hole 2.19 eV from the valence-band top, at a charge of 0. Methods can differ by half an eV or more on such a carrier, even on one structure.", "HSE06 often makes so wide a gap too narrow, by a few tenths of an eV or, in the widest, by over 2 eV, so levels may lie further from one edge or both than is given, and one just inside the true gap may be missed."]}, "run_times": {"this_property": ["Our DFT code, r²SCAN single point (12 atoms, 64 k-points): 7 s on 4 vCPUs (AMD EPYC).", "Our DFT code, HSE06 single point with band energies (12 atoms, 32 k-points, bands at 1 k-point): 22 s on 16 vCPUs (AMD EPYC).", "Our DFT code, r²SCAN single point with band energies (12 atoms, 108 k-points, bands at 4 k-points): 10 s on 4 vCPUs (AMD EPYC).", "Our DFT code, r²SCAN DFPT Γ-point phonons, permittivity and Born charges with their ground state (12 atoms, 64 k-points, further k-points of its own for the field's response): 19 s on 16 vCPUs (AMD EPYC).", "pydefect, finite-size charge corrections, 16 runs: 2 to 4 s each on 4 vCPUs, summing to 41 s.", "Its runs, timed or not, include those on the perfect crystal, and the semilocal search for the defect's structures."]}}